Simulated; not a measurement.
{"reaction": "TiEt4 → TiHEt3 + C2H4", "what": "β-Hydride elimination from Et in tetraethyltitanium, in the gas", "ligands": {"Et": "ethyl"}, "about": "Each species is calculated as one uncharged molecule in vacuum, in its lowest form found, whatever its form in a real solid, liquid or vapour. Molecules are chosen to fill series, and some have never been made.", "series": ["β-Hydride elimination from Et in MEt4, in the gas", "β-Hydride elimination from X in TiX4, in the gas", "β-Hydride elimination from Et in TiEt3Z, in the gas", "β-Hydride elimination from Et in TiEtZ3, in the gas"], "method": {"program": "The DFT code, in Gaussian basis sets, with all electrons and scalar relativity (X2C).", "structures": "Shapes, conformers and spins were searched with the learned potential OrbMol-v2. The lowest few of each spin were then relaxed in PBE0-D3(BJ), which also gave the harmonic vibrations. That used x2c-TZVPPall on C and H, and the energies' basis on other atoms.", "energies": "Single points on those structures, each with a search for lower electronic states, in x2c-TZVPPall (quadruple zeta from K on) with added diffuse functions, and with no counterpoise correction. Open shells are unrestricted, and so is a singlet where that lowers it. Each species has the spin that is lowest in ωB97M-V, which is the main method. ωB97M(2) is a double hybrid.", "CCSD(T)": "On restricted Hartree–Fock orbitals, in x2c-TZVPPall, plus MP2's change on going to x2c-QZVPPall with added diffuse functions. Hf to Hg instead have cc-pwCVTZ-PP and cc-pwCVQZ-PP, with core potentials. The valence is correlated, with any shells just under it, and the rest is frozen. It isn't extrapolated to a complete basis.", "thermal_terms": "An ideal gas at 1 bar, of rigid rotors with PBE0-D3(BJ)'s unscaled harmonic vibrations. The entropy of modes under about 100 cm⁻¹ is damped by Grimme's formula. Only one conformer counts, so entropies and free energies of floppy molecules are rough. All the methods share these terms, and the spin–orbit shift.", "charges_and_bond_orders": "Intrinsic charges and spin populations come from the DFT code's own form of intrinsic atomic orbitals, and bond orders are Wiberg–Mayer indices in similar orbitals.", "spin_orbit_coupling": "Only degenerate radicals' first-order lowering is counted, from their PBE0 orbitals, or for a free atom from the DFT code's built-in PBE atom."}, "check_against_measurements": "This kind of step is unchecked, as the check had no such case. On 16 measured enthalpies of reductive elimination (of H2, CH4, SiH4 or a halogen, mostly from groups 13 and 14), ωB97M-V is off by a mean of 11 kJ/mol (3.7%), and passes the marks that were set beforehand.", "check_of_the_search": "Of 139 random reactions that were searched again, with 2.5 times the effort and other random starts, 0 of 263 species and 2 of 32 saddles came out over 4 kJ/mol lower. The largest fall in a barrier was 41 kJ/mol (13%). The reaction enthalpies moved by a mean of 0.1 kJ/mol (0.04%). That leaves out 1 whose repeat hadn't ended.", "products_less_reactants": {"enthalpy_at_298_K_kJ_per_mol": {"ωB97M-V": 130.2, "PBE0-D3(BJ)": 147.3, "r²SCAN-D4": 141.7, "ωB97M(2)": 135.0, "CCSD(T)": 132.0}, "agreement": "The 5 values agree on its sign. They span 17 kJ/mol, or 13% of ωB97M-V's.", "its_parts_kJ_per_mol": {"ωB97M-V electronic energy": 146.3, "spin–orbit shift": 0.0, "PBE0-D3(BJ) zero-point energy": -17.2, "heating to 298 K": 1.1}, "PBE0-D3(BJ)_entropy_at_298_K_J_per_mol_K": 141, "ωB97M-V_Gibbs_energy_at_1_bar_kJ_per_mol": {"298 K": 88, "500 K": 58, "700 K": 28}, "D3(BJ)_dispersion's_part_of_PBE0's_value_kJ_per_mol": 14.2}, "barrier": {"path": "One step, in the reactant's spin, in which a hydrogen moves from the ligand's β carbon to the centre, through a four-membered ring. No other mechanism was searched, and one may be faster.", "no_result": "The learned potential OrbMol-v2 found a saddle point, but neither PBE0-D3(BJ) nor ωB97M-V gave one from it that joins these reactants and products. That doesn't show that there is none."}, "species": [{"species": "TiEt4", "name": "tetraethyltitanium", "formula": "C8H20Ti", "spin": "singlet", "starts_relaxed": {"by the learned potential": 44, "by DFT, until clearly higher": 3}, "in_PBE0-D3(BJ)": {"bonds_to_the_centre": [{"ligand": "Et", "count": 4, "distances_Å": {"Ti–C": 2.074}, "bond_order": 0.85, "relaxed_force_constant_N_per_m": 188, "ligand's_intrinsic_charge_e": -0.35}], "angles_degrees": {"C–Ti–C": [108, 109, 110, 111]}, "centre's_charge_e": {"intrinsic": 1.41, "Bader": 1.92}, "dipole_moment_D": 0.06, "highest_filled_level_eV": -6.84, "orbital_gap_eV": 5.69, "zero_point_energy_kJ_per_mol": 663.8, "entropy_at_298_K_J_per_mol_K": 551, "strongest_harmonic_infrared_bands_[cm⁻¹,km/mol]": [[528, 105], [546, 100], [3021, 166], [3077, 104], [3100, 116]], "atoms_Å": "Ti 0.000 0.000 0.000; C -2.695 0.657 1.083; C -1.793 1.038 -0.086; H -2.999 -0.392 1.031; H -2.194 0.798 2.046; H -3.613 1.253 1.118; H -1.538 2.105 -0.060; H -2.282 0.848 -1.049; C 0.884 2.092 2.019; C 1.055 0.619 1.672; H 1.508 2.400 2.864; H 1.153 2.738 1.178; H -0.150 2.327 2.284; H 0.756 -0.029 2.507; H 2.107 0.383 1.454; C 1.745 1.785 -1.702; C 1.115 0.398 -1.700; H 2.475 1.896 -0.896; H 2.267 2.009 -2.638; H 0.996 2.570 -1.566; H 0.414 0.280 -2.539; H 1.871 -0.389 -1.809; C -1.246 -2.466 -1.129; C -0.425 -2.028 0.079; H -1.478 -3.535 -1.115; H -2.202 -1.936 -1.182; H -0.719 -2.270 -2.067; H 0.526 -2.573 0.134; H -0.959 -2.224 1.018"}}, {"species": "TiHEt3", "name": "triethylhydridotitanium", "formula": "C6H16Ti", "spin": "singlet", "starts_relaxed": {"by the learned potential": 40, "by DFT, until clearly higher": 3}, "in_PBE0-D3(BJ)": {"bonds_to_the_centre": [{"ligand": "H", "count": 1, "distances_Å": {"Ti–H": 1.73}, "bond_order": 0.86, "relaxed_force_constant_N_per_m": 160, "ligand's_intrinsic_charge_e": -0.35}, {"ligand": "Et", "count": 3, "distances_Å": {"Ti–C": 2.056}, "bond_order": 0.88, "relaxed_force_constant_N_per_m": 188, "ligand's_intrinsic_charge_e": -0.33}], "angles_degrees": {"C–Ti–C": [109, 111], "C–Ti–H": [109, 111]}, "centre's_charge_e": {"intrinsic": 1.34, "Bader": 1.9}, "dipole_moment_D": 1.31, "highest_filled_level_eV": -7.08, "orbital_gap_eV": 5.63, "zero_point_energy_kJ_per_mol": 512.3, "entropy_at_298_K_J_per_mol_K": 474, "strongest_harmonic_infrared_bands_[cm⁻¹,km/mol]": [[563, 187], [580, 168], [1671, 440], [3025, 119], [3104, 79]], "atoms_Å": "Ti 0.000 0.000 0.000; H -1.017 0.874 1.093; C -1.941 -1.874 -1.363; C -0.824 -1.855 -0.330; H -1.564 -1.667 -2.367; H -2.707 -1.125 -1.145; H -2.451 -2.842 -1.406; H -1.207 -2.104 0.673; H -0.036 -2.582 -0.560; C 1.000 0.243 -2.834; C 0.155 0.980 -1.804; H 2.022 0.085 -2.479; H 0.585 -0.741 -3.068; H 1.074 0.788 -3.780; H 0.568 1.972 -1.577; H -0.874 1.132 -2.158; C 2.830 0.973 0.552; C 1.872 -0.176 0.829; H 3.761 0.885 1.121; H 3.104 1.022 -0.505; H 2.390 1.939 0.816; H 1.619 -0.233 1.901; H 2.301 -1.147 0.552"}}, {"species": "C2H4", "name": "ethylene", "formula": "C2H4", "smiles": "C=C", "spin": "singlet"}], "run_times": ["search over shapes, conformers and spins, with the learned potential OrbMol-v2, 3 runs (6 to 29 atoms): 14 to 400 s each on 4 vCPUs (AMD EPYC).", "PBE0-D3(BJ) relaxations and vibrations, in the DFT code (29 atoms): 149 s on 16 vCPUs (AMD EPYC).", "single points in four functionals, with PBE0's charges and bond orders, in the DFT code (29 atoms): 77 s on 16 vCPUs (AMD EPYC).", "PBE0-D3(BJ) relaxations and vibrations, in the DFT code (23 atoms): 343 s on 8 vCPUs (AMD EPYC).", "single points in four functionals, with PBE0's charges and bond orders, in the DFT code (23 atoms): 254 s on 8 vCPUs (AMD EPYC).", "PBE0-D3(BJ) relaxations and vibrations, in the DFT code (6 atoms): 10 s on 4 vCPUs (AMD EPYC).", "single points in four functionals, with PBE0's charges and bond orders, in the DFT code (6 atoms): 17 s on 4 vCPUs (AMD EPYC).", "CCSD(T) in a triple-zeta basis, and MP2 in a quadruple-zeta one, in the DFT code (29 atoms): 39 s on one H100.", "CCSD(T) in a triple-zeta basis, and MP2 in a quadruple-zeta one, in the DFT code (23 atoms): 365 s on 32 vCPUs (AMD EPYC).", "CCSD(T) in a triple-zeta basis, and MP2 in a quadruple-zeta one, in the DFT code (6 atoms): 5 s on 4 vCPUs (AMD EPYC).", "search for the saddle point, with the learned potential OrbMol-v2 (29 atoms): 1,024 s on 4 vCPUs (AMD EPYC).", "PBE0-D3(BJ) saddle search and vibrations, in the DFT code (29 atoms): 1,107 s on 16 vCPUs (AMD EPYC).", "ωB97M-V saddle search, relaxations and vibrations, in the DFT code (29 atoms): 519 s on 16 vCPUs (AMD EPYC)."]}